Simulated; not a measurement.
{"formula": "TiFe6Ge6", "space_group": "P6/mmm", "property": "dilute substitutional solute", "of": {"solute": "B", "on_the_site_of": "Ge"}, "method": {"name": "r²SCAN supercell, relaxed in a fixed cell and corrected for its strain", "program": "dft", "known_error": "In pure non-magnetic metals, plain r²SCAN missed 22 measured heats of solution by 0.13 eV on average and up to 0.5, 32 changes of volume by 0.6 Å³ and up to 3.8, with transition metals' the worst, and 18 bindings with a vacancy by 0.07 eV and up to 0.2, and all three heats at saturation were 0.3 to 0.7 eV too high; no compound was checked; no magnet was checked in this functional."}, "notes": ["An element's sites are numbered in the order in which the structure lists them.", "The remaining notes are on the crystal's structure and ground state.", "r²SCAN puts the magnetic metals Cr, Fe and Co too low in energy beside many of their compounds, so one that has been made can seem unstable, most of all where that element is among its competing phases.", "r²SCAN can give a metal moments that are too large, or that the real one lacks, and can choose the wrong order."], "caution": "Some of these results are doubtful; see the notes after them.", "structure": {"cell": {"a": 5.024, "c": 8.077}, "sites": [["Ti", "1a", 0, 0, 0], ["Fe", "6i", 0.5, 0, 0.2494], ["Ge", "2c", "1/3", "2/3", 0], ["Ge", "2d", "1/3", "2/3", 0.5], ["Ge", "2e", 0, 0, 0.3308]], "relaxed_in": "r²SCAN", "starting_structure": "a calculated one from the Materials Project"}, "values": {"replaces": "Ge", "site": ["Ge", "2c", "1/3", "2/3", 0], "heat_of_solution_from_its_element_eV": 1.09, "chemical_potential_of_the_replaced_atom_for_that_heat_from_its_element_eV": 0.0, "heat_of_solution_at_saturation_eV": 2.04, "change_of_volume_Å3_per_solute_atom": -9.6}, "ground_state": {"method": "r²SCAN", "program": "dft", "energy_above_hull_meV_per_atom": 7, "magnetic_order": "antiferromagnetic"}, "notes_on_the_results": {"notes": ["One atom of B took the place of one of Ge in an antiferromagnetic supercell of 52 atoms that repeats every 9.5 Å, and the atoms were relaxed in the fixed cell. Each of three unlike sites was calculated.", "Its heat of solution on Ge1 is 1.09 eV, counted from α-rhombohedral B (space group R-3m). That is for the growth of the host that favours the solute most, with a chemical potential, counted from the element at 0 K, of 0.00 eV for Ge, in equilibrium with elemental Ge. The heat would be 1.45 eV on Ge2 and 1.55 eV on Ge3. At saturation the heat on Ge1 is 2.04 eV, with chemical potentials, counted from the elements at 0 K, of −0.95 eV for B and 0.00 eV for Ge, in equilibrium with elemental Ge, solid Fe₃Ge from the Materials Project, solid TiFeGe from our own calculations and solid TiB₂ from the Materials Project. That heat depends on how stable solid TiFeGe really is, for which only a predicted structure was used. The higher the heat at saturation, the less dissolves there. The other elements' sites weren't calculated, and may be cheaper.", "With the B on Ge1, relaxing moves the nearest atoms: 6 Fe by 0.13 Å inwards; 3 Ti by 0.06 Å inwards; 3 Ge by 0.03 Å outwards. The B ends 0.02 Å off the site, and as nearest neighbours has 6 Fe at 2.33 to 2.38 Å, 3 Ti at 2.84 Å and 3 Ge at 2.90 to 2.94 Å. By the cell's stress and the host's bulk modulus, each atom of B would shrink the crystal by 9.6 Å³, or 71% of a mean atom's volume. For the fixed cell's strain, 0.04 eV has been taken off its energy there. For a large misfit, larger cells changed the heats by up to 0.2 eV in our three tests, and may change them by more. The B itself has next to no moment. The cell has a net moment of 1.30 μB.", "On Ge2 the B would change the volume by −8.7 Å³, has next to no moment, and has 6 Fe at 2.35 to 2.40 Å and 3 Ge at 2.83 to 2.90 Å. On Ge3 it would change the volume by −3.5 Å³, ends 0.59 Å off the site, has a moment of 0.14 μB, and has 1 Ti at 2.12 Å and 6 Fe at 2.42 Å.", "No site between the atoms was calculated, and B usually prefers one in a metal. Each cell was relaxed again after the B had been pushed 0.3 Å off its place, so that no symmetry could hold it. That lowered the cell's energy by 0.03 eV for the lone B on Ge2, and the results above are for that form. A lower form may still have been missed. Zero-point motion and the entropy of vibrations are left out.", "Only the neutral solute was calculated. The host's bands only touch or overlap slightly, so the real crystal may have a gap, and a charged solute may then cost less."]}, "run_times": {"this_property": ["Choice of a supercell: 2 s on 16 vCPUs (AMD EPYC).", "r²SCAN single point, 7 runs (spin-polarised): from 40 s (13 atoms, 864 k-points) to 10 min (52 atoms, 6×6×6 k-mesh) on 16 vCPUs (AMD EPYC), summing to 29 min.", "r²SCAN relaxation in a fixed cell, 10 runs (52 atoms, 3×3×3 k-mesh, spin-polarised): from 94 s (4 steps) to 5.8 min (9 steps) on 16 vCPUs (AMD EPYC), summing to 27 min.", "Together these used 15 vCPU-hours.", "Its runs, timed or not, include those on the perfect crystal, but not any shared ones behind its elements' energies and its competing phases."]}}